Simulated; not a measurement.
{"formula": "IrSb3", "space_group": "Im-3", "property": "sound speeds, the Debye temperature, and rough estimates of the thermal conductivity", "method": {"name": "Christoffel's equation for sound, starting from the crystal as relaxed in vdW-DF-cx", "program": "VASP 6.6.1", "run_in": "vdW-DF-cx", "by_quantity": ["Debye temperature, longitudinal speed of sound, transverse speed of sound: vdW-DF-cx, from the elastic constants"], "in_general": "The elastic constants, from strained cells in the ground state's own method, give the speeds and the Debye temperature. Cahill's model gives the conductivity of a glass, and Slack's formula a rough one for the crystal, with no scattering calculated and the anharmonicity guessed from Poisson's ratio. In our test on 51 measured crystals, with r²SCAN's elastic constants, Slack's was typically off by a factor of 2.6, either way. The ground state's own program gives the stresses. Our own scripts fit the elastic constants to them, and apply the published formulas."}, "values": {"longitudinal_sound_speed_of_a_polycrystal_in_km/s": 4.55, "shear_sound_speed_of_a_polycrystal_in_km/s": 2.61, "Debye_mean_of_the_sound_speeds_in_km/s": 2.89, "highest_sound_speed_in_any_direction_in_km/s": 4.79, "lowest_sound_speed_in_any_direction_in_km/s": 2.42, "acoustic_impedance_of_a_polycrystal_in_MRayl": 41.9, "Debye_temperature_from_the_elastic_constants_in_K": 294, "least_lattice_thermal_conductivity_at_300_K_by_Cahill's_model_in_W/(m_K)": 0.6, "lattice_thermal_conductivity_at_300_K_by_Slack's_formula_in_W/(m_K)": 7.5}, "structure": {"cell": {"a": 9.302}, "sites": [["Ir", "8c", 0.25, 0.25, 0.25], ["Sb", "24g", 0, 0.1538, 0.3399]], "relaxed_in": "vdW-DF-cx", "starting_structure": "a measured one from the Crystallography Open Database"}, "notes_on_the_results": {"notes": ["Sound, from the elastic constants by VASP's vdW-DF-cx: in a polycrystal 4.55 km/s lengthwise and 2.61 in shear, from a bulk modulus of 107 GPa, a shear modulus of 62.6 GPa and a density of 9.20 g/cm³. Its acoustic impedance is 41.9 MRayl.", "The three waves' speeds in km/s are 4.79, 2.42 and 2.42 along a. Over all directions they range from 2.42 to 4.79.", "Debye temperature: 294 K, from a mean speed of 2.89 km/s, which is over the single crystal's directions and weights the slowest waves most.", "Cahill's model gives 0.60 W/(m K) at 300 K for the conductivity that its lattice would have as a glass, which is roughly the least that it could have.", "Slack's formula gives 7.5 W/(m K) at 300 K, for 16 atoms in the primitive cell and a Grüneisen parameter of 1.52, which is only guessed from Poisson's ratio, 0.25. No scattering of phonons was calculated."]}, "run_times": {"this_calculation": ["The learned potential PET-OMat, finite-difference Hessian to precondition DFT's relaxation, 2 runs (16 atoms): 12 to 15 s each on 4 vCPUs (AMD EPYC).", "VASP, vdW-DF-cx relaxation in a fixed cell for the elastic constants, 2 runs (16 atoms, 7×7×7 k-mesh): 33 min (3 steps) and 36 min (4 steps) on 32 vCPUs.", "Together these used 37 vCPU-hours."]}}